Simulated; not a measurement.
{"formula": "Sr3Mn2ZrO9", "space_group": "P-3m1", "property": "magnetic ground state among collinear orders", "method": {"name": "r²SCAN+U (U = 1.7 eV on Mn)", "program": "dft", "known_error": "On oxides and halides with a U in our tests, it told rightly whether a magnet has a net moment or is an antiferromagnet in 158 of 184, missed measured ordered moments by 0.3 μB on average, and gave an order to 10 of 11 that really have none. Its competing phases and elements may have used one too. Put on one zero, their energies agreed within 0.13 meV per atom in nine of ten, but about one magnetic run in fifty ended in another state."}, "notes": ["The moments are spins alone, and a site's is that within a sphere whose radius is about 0.4 of its atom's shortest bond.", "In our tests on oxides, the gap in r²SCAN with a U missed measured ones by 0.5 eV on average, and was about as often too wide as too narrow."], "caution": "Some of these results are doubtful; see the notes after them.", "structure": {"cell": {"a": 5.514, "c": 6.796}, "sites": [["Sr", "1a", 0, 0, 0], ["Sr", "2d", "1/3", "2/3", 0.3158], ["Mn", "2d", "1/3", "2/3", 0.8392], ["Zr", "1b", 0, 0, 0.5], ["O", "3e", 0.5, 0, 0], ["O", "6i", 0.1741, 0.8259, 0.6781]], "relaxed_in": "r²SCAN+U (U = 1.7 eV on Mn)", "starting_structure": "a calculated one from the Alexandria database"}, "values": {"magnetic_order": "antiferromagnetic", "kind_of_order_is_decided_in_this_method": true, "net_moment_μB_per_formula_unit": 0.0, "site_moments_μB": {"Mn": [2.53, -2.53]}, "list_of_orders": [{"order": "the ground state's order (spins opposed in all of the Mn–Mn pairs at 3.87 Å and all at 5.60 Å)", "energy_meV_per_magnetic_atom": -47}, {"order": "spins opposed in all of the Mn–Mn pairs at 3.87 Å and none at 5.60 Å", "energy_meV_per_magnetic_atom": -40}, {"order": "spins opposed in 2/3 of the Mn–Mn pairs at 3.87 Å and 1/3 at 5.60 Å", "energy_meV_per_magnetic_atom": -37}, {"order": "spins opposed in 2/3 of the Mn–Mn pairs at 3.87 Å and 2/3 at 5.60 Å", "energy_meV_per_magnetic_atom": -37}, {"order": "parallel spins", "energy_meV_per_magnetic_atom": 0}]}, "ground_state": {"method": "r²SCAN+U", "program": "dft", "energy_above_hull_meV_per_atom": 13}, "notes_on_the_results": {"notes": ["By their coarse meshes of k-points, the list's energies can be several meV off.", "Spins are opposed in all of the Mn–Mn pairs at 3.86 Å and in none at 5.51 Å. The spins form alternating (001) layers, 2.2 to 4.6 Å apart. The pairs that O bridges at over 140° are Mn–O–Mn at 3.86 Å (180°), all opposed.", "This is the lowest state found from nine collinear starts. The list's distances and energies, per Mn, are from rougher runs with fewer k-points, on the structure relaxed from parallel spins. With the two compared states relaxed and with the full k-points, this state lies 48 meV per Mn below parallel spins. The list leaves out further states, from −24 up."]}}